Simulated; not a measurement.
{"material": "amorphous Ge₈In₅Te₆₉Se₁₈", "family": "selector and phase-change alloys", "design": {"base": "Te", "second": "Ge", "second_percent": 8, "third": "Se", "third_percent": 18, "fourth": "In", "fourth_percent": 5}, "nominal_atomic_percent": {"Ge": 8.0, "In": 5.0, "Se": 18.0, "Te": 69.0}, "method": "One cell of this glass. A learned potential (a NEP) made a melt of about 100 atoms at 1400 K. The DFT code then cooled it on r²SCAN+rVV10's own forces, from 1200 to 300 K at 14 K/ps under 0.3 GPa, at Γ, with large-core PAW datasets, a cutoff of 300 eV, a smearing of 0.15 eV, steps of 10 fs and a loose convergence of the electrons. It then relaxed the atoms and the volume at 0 K, with its usual datasets. One cell's values scatter about the glass's. The load was chosen to bring six trial glasses near their measured densities when a learned potential cooled them. So fast a quench leaves more disorder than a real glass has, and the composition may really crystallise or unmix. The DFT code calculated the cells in r²SCAN+rVV10 at Γ, without spin. A cell counts as relaxed if no force is over 0.15 eV/Å. A learned potential proposes how the ions follow a strain or a field, and directions in which it slides are pinned. That can leave one cell's modulus a fifth too high. The moduli are Voigt's averages, an upper bound. Neighbours are counted within 0.4 Å of the sum of their covalent radii but not across four-membered rings, and their means are over the atoms. The mean bond length averages each kind of bond's median. The formation energy is from the elements' crystals, in the same build and at the same cutoff but on their own k-meshes, with no correction. The electrons' responses are plain r²SCAN's. ε∞ and the Born charges are by perturbation theory, on a shifted 2×2×2 mesh. The spectrum is the DFT code's, of independent electrons on a 2×2×2 mesh, with the empty bands raised by HSE06's shift. Tauc's line is fitted where α is 100,000 to 400,000 per cm. The index is at 1550 nm, from that spectrum alone. The index leaves out the defects' absorption, below the Tauc gap or under 0.25 eV in r²SCAN. From that cut up to the foot of the range of Tauc's fit, or to 0.2 eV above the cut if that is higher, ε₂ is capped by a curve of Tauc's form, (1 − cut/E)², which is scaled to meet the spectrum there, so that ε₂ falls to zero with no step. That shape is a choice. The cut, and the share of ε₂ that the cap keeps, are the whole glass's. A nearly gapless cell's index can be a fifth from the others'. In plain r²SCAN this cell's gap is 0.92 eV at Γ, but 0.71 eV on the spectrum's mesh, so a gap at Γ overstates its band gap.", "check_against_measurements": "None of these values has been checked against measurements.", "atoms_in_the_cell": {"Ge": 8, "In": 6, "Se": 18, "Te": 70}, "density_g_per_cm3": 5.5, "youngs_modulus_gpa": null, "mean_coordination": 2.451, "mean_bond_length_angstrom": 2.726, "formation_energy_ev_per_atom": -0.013, "static_dielectric_constant": 25.856, "refractive_index": 3.923, "tauc_gap_ev": 0.909, "bulk_modulus_gpa": null, "shear_modulus_gpa": null, "electronic_dielectric_constant": 14.535, "hse06_gap_between_levels_at_gamma_ev": 1.279, "failures": [], "structure_relaxed_by_dft": {"cubic_cell_side_angstrom": 15.196, "positions_angstrom": {"Ge": [[8.417, 1.604, 9.286], [13.912, 3.931, 2.592], [12.272, 5.761, 8.177], [9.148, 11.865, 6.122], [14.209, 3.258, 14.354], [12.604, 2.012, 11.346], [13.744, 2.249, 8.642], [3.756, 0.302, 3.517]], "In": [[10.194, 3.033, 6.727], [14.004, 7.858, 10.94], [10.302, 4.594, 0.497], [14.356, 11.876, 12.321], [11.431, 14.606, 7.045], [8.925, 5.93, 9.469]], "Se": [[6.582, 7.273, 9.347], [10.382, 12.529, 8.142], [13.853, 0.32, 7.128], [12.685, 5.617, 1.51], [12.551, 12.004, 10.455], [4.134, 0.234, 1.168], [0.201, 2.75, 1.143], [8.024, 3.706, 8.123], [5.826, 14.942, 4.583], [12.612, 14.782, 12.024], [10.751, 1.295, 9.092], [6.112, 10.99, 11.497], [8.135, 5.448, 12.002], [1.057, 13.599, 12.617], [14.214, 7.001, 8.3], [11.38, 4.88, 10.197], [7.614, 0.021, 7.644], [12.76, 3.796, 6.861]], "Te": [[1.039, 3.412, 8.156], [10.199, 13.7, 12.078], [6.96, 12.397, 13.527], [6.832, 1.346, 11.369], [6.493, 6.866, 2.988], [0.605, 10.391, 9.767], [3.723, 4.118, 13.998], [1.184, 11.885, 7.489], [3.901, 13.937, 9.873], [3.889, 1.424, 13.247], [11.708, 2.631, 14.174], [7.717, 3.682, 14.509], [9.156, 0.567, 5.589], [6.541, 10.449, 0.36], [3.258, 12.324, 12.119], [14.595, 5.834, 14.092], [0.371, 5.142, 4.24], [0.187, 10.838, 3.239], [6.62, 2.611, 1.616], [11.963, 9.647, 9.662], [15.142, 1.718, 12.512], [13.889, 8.642, 2.555], [3.936, 5.201, 5.876], [1.331, 14.253, 8.94], [10.23, 6.994, 7.054], [3.259, 7.822, 14.102], [10.643, 11.01, 13.774], [6.035, 8.07, 14.346], [0.424, 5.6, 11.498], [0.42, 14.156, 0.473], [4.349, 4.263, 1.51], [2.949, 13.202, 0.734], [11.895, 14.444, 0.687], [11.7, 8.512, 14.771], [6.685, 5.151, 5.162], [10.29, 13.412, 2.649], [4.131, 7.655, 7.228], [2.012, 13.731, 4.413], [12.972, 12.041, 14.975], [2.619, 10.189, 1.9], [5.684, 5.771, 11.217], [7.835, 14.048, 1.054], [9.341, 7.335, 0.573], [5.241, 11.515, 7.313], [12.375, 1.98, 3.478], [14.008, 7.287, 4.972], [2.703, 6.78, 9.583], [10.331, 8.949, 3.131], [4.722, 1.02, 7.364], [11.661, 6.717, 12.461], [2.861, 2.713, 4.084], [8.123, 11.813, 9.951], [2.403, 7.446, 1.479], [14.848, 9.329, 13.272], [7.618, 9.222, 3.877], [4.194, 10.669, 4.878], [9.786, 2.826, 2.761], [2.105, 8.953, 5.703], [11.308, 10.272, 5.52], [2.994, 9.385, 10.659], [2.697, 2.474, 10.905], [1.974, 1.387, 6.548], [9.865, 8.524, 11.163], [6.45, 12.904, 3.167], [9.87, 5.026, 4.68], [4.944, 3.135, 9.316], [12.554, 12.697, 4.677], [14.986, 14.879, 3.264], [7.659, 10.096, 7.672], [8.875, 0.728, 13.248]]}}, "notes_on_the_results": {"why_null": "Values of youngs_modulus_gpa, bulk_modulus_gpa and shear_modulus_gpa that aren't known to be sound are left out."}, "run_times": ["melt and quench on a learned NEP in LAMMPS, and an anneal on PET-MAD-S 1.6, of which only 4 hot melts are used here, 6 runs (98 to 102 atoms): 788 to 1,038 s each on 4 vCPUs (AMD EPYC).", "r²SCAN+rVV10 dynamics in the DFT code, for one of a quench's four stages, 16 runs (98 to 102 atoms): 200 to 308 s each on one H100.", "r²SCAN+rVV10 relaxation, 4 runs (98 to 102 atoms): 548 to 971 s each on 8 vCPUs (Intel Xeon).", "r²SCAN optical spectrum and HSE06 levels in the DFT code, 4 runs (98 to 102 atoms): 146 to 488 s each on 16 vCPUs (AMD EPYC, Intel Xeon).", "r²SCAN+rVV10 elastic constants in the DFT code, with the ions' moves proposed by the learned potential PET-MAD-S 1.6, 4 runs (98 to 102 atoms): 340 to 855 s each on 16 vCPUs (AMD EPYC, Intel Xeon).", "r²SCAN response to a field in the DFT code, 3 runs (98 to 102 atoms): 29 to 33 s each on one H100.", "r²SCAN+rVV10 force constants in the DFT code, along moves proposed by the learned potential PET-MAD-S 1.6, 3 runs (98 to 102 atoms): 172 to 261 s each on 16 vCPUs (AMD EPYC)."]}